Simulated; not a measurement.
{"formula": "K6NiCl8", "space_group": "Fm-3m", "property": "relaxed structure and formation energy", "method": {"name": "r²SCAN+U+rVV10 (U = 2.4 eV on Ni)", "program": "dft", "known_error": "On oxides and halides with a U in our tests, it missed measured formation enthalpies by 0.03 eV per atom and volumes by 2% on average. Its competing phases and elements may have used any of our builds. Put on one zero, their energies agreed within 0.13 meV per atom in nine of ten, but about one magnetic run in fifty ended in another state."}, "notes": ["A learned potential took the relaxation's first steps, and DFT finished it. No distortion of lower symmetry was looked for, except any that an order of spins or orbitals brings, so the crystal may be unstable against one.", "The hull is built from a list of measured and predicted phases of these elements, in the same method. Most of those were relaxed by a learned potential and then loosely by DFT, which in a few left the potential's cell as it was.", "The energies of the metals with a U, and of O₂, F₂ and Cl₂, each have a shift that is fitted to measured formation enthalpies.", "A label such as Cl1 counts that element's sites, in the structure's order.", "The formation energy is relative to bcc K, Ni's fitted energy and Cl₂'s fitted energy.", "Our list of phases has no other structure of this formula, so none was compared.", "In our tests on five chlorides and bromides, the gap in r²SCAN with a U was up to 1.5 eV too narrow.", "r²SCAN+U+rVV10 can choose the wrong magnetic order, or give one to a crystal that really has none."], "caution": "Some of these results are doubtful; see the notes after them.", "values": {"formation_energy_eV_per_atom": -1.966, "energy_above_hull_meV_per_atom": 32, "band_gap_eV": 3.66, "gap_is_direct": false, "least_direct_gap_eV": 3.95, "density_g_per_cm3": 2.09, "volume_Å3_per_atom": 30.5, "magnetic_order": "ferromagnetic", "kind_of_order_is_decided_in_this_method": false, "net_moment_μB_per_formula_unit": 2.0, "dimensions_of_bonding": 3, "is_polar": false, "nearest_neighbours_Å": {"Ni–Cl": 2.48, "K–Cl": 3.06}, "neighbours": {"K": "6 Cl (2 at 3.06 and 4 at 3.11 Å) [KCl₆ octahedron, angles 68 to 112°]", "Ni": "6 Cl at 2.48 Å [NiCl₆ octahedron]", "Cl1": "6 K at 3.06 Å", "Cl2": "1 Ni at 2.48 Å and 4 K at 3.11 Å"}, "lowest_mixture_of_other_formulas": [{"formula": "KCl", "space_group": "Fm-3m", "share_of_atoms": 0.667, "formation_energy_eV_per_atom": -2.232, "structure_is_from": "the Materials Project"}, {"formula": "KNiCl3", "space_group": "P6_3cm", "share_of_atoms": 0.333, "formation_energy_eV_per_atom": -1.53, "structure_is_from": "the Materials Project"}], "energy_above_that_mixture_meV_per_atom": 32}, "structure": {"cell": {"a": 12.231}, "sites": [["K", "24d", 0, 0.25, 0.25], ["Ni", "4a", 0, 0, 0], ["Cl", "8c", 0.25, 0.25, 0.25], ["Cl", "24e", 0.2024, 0, 0]], "relaxed_in": "r²SCAN+U+rVV10 (U = 2.4 eV on Ni)", "before_relaxation": {"source": "a calculated one, made by putting other elements into a structure from the Materials Project or the Crystallography Open Database and relaxing it with the learned potential PET-OMat", "space_group": "Fm-3m", "cell": {"a": 12.463}, "sites": [["K", "24d", 0, 0.25, 0.25], ["Ni", "4a", 0, 0, 0], ["Cl", "8c", 0.25, 0.25, 0.25], ["Cl", "24e", 0.1993, 0, 0]]}}, "notes_on_the_results": {"notes": ["Another state ties with parallel spins, which are shown by convention.", "The magnetic order is undecided, since the lowest states are too close to rank with confidence. The spins lie 8.6 Å or more apart and hardly couple, so they would be paramagnetic at all but the lowest temperatures.", "Occupations of the d shells' natural orbitals, out of 1 for each spin, with U = 2.4 eV on Ni: Ni, majority 1.00 × 5 and minority 1.00 × 3, 0.15 × 2.", "The band gap runs from the top of the valence bands at X in the majority spin to the bottom of the conduction bands at X in the other. The least direct gap within one spin lies at X."]}, "run_times": {"relaxation_and_ground_state": ["The learned potential PET-OMat, first guess at the structure, which DFT may not use (15 atoms): 11 s on 4 vCPUs (Intel Xeon).", "r²SCAN+U+rVV10 single point, 8 runs: from 10 s (15 atoms, 3×3×3 k-mesh, light settings) to 70 s (30 atoms, 54 k-points, spin-polarised) on 4 vCPUs, summing to 3.5 min.", "r²SCAN+U+rVV10 single point (30 atoms, 16 k-points, spin-polarised, light settings): 7 s on 16 vCPUs (AMD EPYC).", "r²SCAN+U+rVV10 relaxation (15 atoms, 3×3×3 k-mesh, spin-polarised, 5 steps): 10 s on 4 vCPUs (AMD EPYC 9R45).", "r²SCAN+U+rVV10 single point with band energies, 3 runs (15 atoms, 108 k-points, spin-polarised): from 18 s (bands at 22 k-points) to 44 s (bands at 11 k-points) on 4 vCPUs, summing to 93 s.", "Together these used 23 vCPU-minutes."]}}